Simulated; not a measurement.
{"layers_of": "PF3", "formula": "PF3", "series": "Only the coverage changes.", "face": "Mo(110)", "about": "Part of a network of reactions for the thermal atomic layer deposition of Mo on itself. The slab was cut from the crystal at rev-vdW-DF2's lattice (a = 3.149 Å), and is 6.7 Å thick, with its lowest 50% of atoms held. In rev-vdW-DF2's tests of this slab with Cl, CO and an adatom, a finer k-mesh than the energies' moved an energy of adsorption by up to 0.03 eV (1.5%), a wider cell (where the site was the same) by 0.02 eV (0.8%), and more held layers by 0.02 eV (0.9%), where the percentages are of those energies' mean size. ", "method": "Plane-wave PAW DFT in our DFT code. rev-vdW-DF2 made the structures and vibrations, from starts that learned potentials proposed, and r²SCAN+rVV10, optB88-vdW and RPBE are single points on those structures. optB88-vdW is close kin to rev-vdW-DF2, so their agreement shows little. RPBE has no dispersion, so it binds large fragments too weakly, to the slab and to each other. A star marks what is adsorbed. Energies are electronic, with no zero-point energy unless they say so. PET-MAD ran with D3 dispersion. The slab is Mo64, with its lowest 32 atoms held, in a cell of 1.12 nm² by 22.5 Å, with a dipole correction. Its k-mesh is 2×2 shifted for structures and 3×3 for energies, which are extrapolated from a Gaussian smearing of 0.2 eV. Each energy had a search for lower electronic states. rev-vdW-DF2's also tested for a magnet, and the other methods have spin only where it found one. Each layer is the lowest that was found with every copy whole and touching the slab, and with no atom of the slab over about 1.8 Å from its site. It has to repeat with the cell, so an order that doesn't fit is missed. Copies may not come within bonding distance, of about 1.25 single bonds, except by metal, Si or B atoms, or as bare P. Nothing here tests a layer against breaking up, or against a compound of the film.", "known_errors": ["Against 9 binding energies of H, O and small molecules on Ru, Rh and Ir, derived from measurements, the mean absolute error was 0.33 eV (29% of the mean size) in rev-vdW-DF2, 0.49 (43%) in r²SCAN+rVV10, 0.33 (29%) in optB88-vdW and 0.29 (25%) in RPBE. In rev-vdW-DF2, all of them were too strong. RPBE's error is mostly that of NH₃ and two alkanes, which it binds too weakly or not at all. In rev-vdW-DF2, 7 differences between them of over 0.2 eV (0.61 on average) were 25% off, and 100% had the right sign. So rev-vdW-DF2 missed our pass mark (0.2 eV and 25%, with differences under 50% off and 85% right in sign). Trends between faces are barely tested. No measured case had a halogen, a precursor or a large ligand, or was on Mo or a compound.", "Against the 7 densest layers seen in vacuum on Ru and Rh, the mean absolute error was 0.10 of a layer (17% of the mean size) in rev-vdW-DF2, 0.14 (23%) in r²SCAN+rVV10, 0.10 (17%) in optB88-vdW and 0.08 (14%) in RPBE. Ours end where one more molecule binds by under 30 kT, partly at assumed temperatures, and Cl's and Br's were 56% and 31% too dense in rev-vdW-DF2, though slow sticking may limit the measured ones. Against 2 measured falls of binding with coverage on Ru, the mean absolute error was 0.18 eV (41% of the mean size) in rev-vdW-DF2, 0.15 (34%) in r²SCAN+rVV10, 0.18 (40%) in optB88-vdW and 0.07 (16%) in RPBE. So rev-vdW-DF2 met our pass mark (20% in the layers, and 0.2 eV and 50% in the falls). No measured case was of a large ligand, or on Mo or a compound.", "For 42 random fragments and faces, a search twice as long from another seed differed by 0.010 eV a copy on average over 216 counts (4% of their mean change with coverage), and 0.24 at worst, where no atom of the slab had moved by over 0.8 Å. Where one had, it was 0.037 eV a copy on average over 69 counts (11% of their mean change with coverage), and 0.23 at worst.", "In 54 random cases with no spin in the narrower cells, VASP's r²SCAN+rVV10 gave the changes in a copy's mean energy with coverage within 0.011 eV of this program's on average (2.4% of their mean size), and 0.05 eV at worst."], "search": "At each count the learned potential PET-MAD began 80 to 112 relaxations, of ordered and random arrangements and of changes to the lowest. Another learned potential also ranked the lowest, with short anneals. DFT relaxed up to 5 of each count, and a lower one may exist.", "reaction": "PF3(g) → PF3*", "how_to_read": "A further copy's energy is the mean for those added since the row before. Structures have z from the clean slab's highest atom. Only the last listed copy vibrates, with everything else still, and it needn't be a typical one.", "clean_face_in_rev-vdW-DF2": {"sides_Å": [[10.91, 0.0], [-3.64, 10.28]], "repeats_of_its_smallest_cell": 16, "work_function_eV": 4.84, "highest_atoms_Å": "Mo 0.00 0.00 -2.14; Mo -0.91 2.57 -2.14; Mo -1.82 5.14 -2.14; Mo -2.73 7.71 -2.14; Mo 2.73 0.00 -2.14; Mo 1.82 2.57 -2.14; Mo 0.91 5.14 -2.14; Mo 0.00 7.71 -2.14; Mo 5.45 0.00 -2.14; Mo 4.54 2.57 -2.14; Mo 3.64 5.14 -2.14; Mo 2.73 7.71 -2.14; Mo 8.18 0.00 -2.14; Mo 7.27 2.57 -2.14; Mo 6.36 5.14 -2.14; Mo 5.45 7.71 -2.14; Mo 0.91 1.28 0.00; Mo 0.00 3.86 0.00; Mo -0.91 6.43 0.00; Mo -1.82 9.00 0.00; Mo 3.64 1.29 0.00; Mo 2.73 3.86 0.00; Mo 1.82 6.43 0.00; Mo 0.91 9.00 0.00; Mo 6.36 1.29 0.00; Mo 5.45 3.86 0.00; Mo 4.54 6.43 0.00; Mo 3.64 9.00 0.00; Mo 9.09 1.29 0.00; Mo 8.18 3.86 0.00; Mo 7.27 6.43 0.00; Mo 6.36 9.00 0.00"}, "layers": [{"copies": 1, "per_nm²": 0.9, "each_further_copy_eV": {"rev-vdW-DF2": -1.54, "r²SCAN+rVV10": -1.88, "optB88-vdW": -1.53, "RPBE": -0.92, "range": "0.96 eV, 65% of their mean size (0.35 eV without RPBE)", "signs": "agree"}, "in_rev-vdW-DF2": {"copies_by_their_bonds": {"F to 1 Mo; P to 2 Mo": 1}, "bonds_to_the_slab_Å": {"F–Mo": "2.46", "P–Mo": "2.33 to 3.08"}, "mean_bader_charge_e": -0.51, "work_function_eV": 5.14, "largest_move_of_a_slab_atom_Å": 0.1, "the_last_copy's_wavenumbers_cm-1": "20 52 64 174 181 203 314 342 476 603 756 772", "structure_Å": "F 1.21 9.43 2.44; P 2.17 10.77 2.22; F 1.36 11.65 3.27; F 3.27 10.28 3.26"}}, {"copies": 2, "per_nm²": 1.8, "each_further_copy_eV": {"rev-vdW-DF2": -1.56, "r²SCAN+rVV10": -1.89, "optB88-vdW": -1.58, "RPBE": -0.99, "range": "0.90 eV, 60% of their mean size (0.33 eV without RPBE)", "signs": "agree"}, "mean_of_all_copies_eV": {"rev-vdW-DF2": -1.55, "r²SCAN+rVV10": -1.89, "optB88-vdW": -1.56, "RPBE": -0.96}, "in_rev-vdW-DF2": {"copies_by_their_bonds": {"P to 1 Mo": 1, "F to 1 Mo; P to 2 Mo": 1}, "bonds_to_the_slab_Å": {"F–Mo": "2.55", "P–Mo": "2.33 to 3.05"}, "to_the_nearest_other_copy_Å": "3.06", "mean_bader_charge_e": -0.35, "work_function_eV": 5.3, "largest_move_of_a_slab_atom_Å": 0.05, "the_last_copy_is_bonded": "F to 1 Mo; P to 2 Mo", "the_last_copy's_wavenumbers_cm-1": "23 48 69 166 176 189 327 341 472 642 782 794", "structure_Å": "F 6.54 7.72 3.14; P 7.16 6.46 2.39; F 8.49 6.38 3.27; F 6.34 5.35 3.20; F 2.37 1.34 3.19; P 1.25 0.68 2.26; F 1.74 -0.87 2.54; F 0.11 0.65 3.36"}}, {"copies": 3, "per_nm²": 2.7, "each_further_copy_eV": {"rev-vdW-DF2": -1.56, "r²SCAN+rVV10": -2.0, "optB88-vdW": -1.55, "RPBE": -0.75, "range": "1.25 eV, 85% of their mean size (0.45 eV without RPBE)", "signs": "agree"}, "mean_of_all_copies_eV": {"rev-vdW-DF2": -1.55, "r²SCAN+rVV10": -1.92, "optB88-vdW": -1.56, "RPBE": -0.89}, "in_rev-vdW-DF2": {"copies_by_their_bonds": {"P to 2 Mo": 2, "F to 1 Mo; P to 2 Mo": 1}, "bonds_to_the_slab_Å": {"F–Mo": "2.56", "P–Mo": "2.33 to 3.05"}, "to_the_nearest_other_copy_Å": "2.89 to 3.04", "mean_bader_charge_e": -0.41, "work_function_eV": 5.35, "largest_move_of_a_slab_atom_Å": 0.08, "the_last_copy_is_bonded": "P to 2 Mo", "the_last_copy's_wavenumbers_cm-1": "27 47 79 161 172 187 328 340 471 657 756 801", "structure_Å": "F 3.49 1.70 2.55; P 3.31 3.30 2.21; F 2.46 3.62 3.51; F 4.73 3.71 2.84; F 11.41 1.14 2.58; P 9.85 1.55 2.25; F 9.94 2.95 3.01; F 9.24 0.73 3.47; F 6.68 8.17 2.97; P 6.57 6.75 2.24; F 7.05 5.89 3.47; F 4.97 6.57 2.56"}}, {"copies": 4, "per_nm²": 3.6, "each_further_copy_eV": {"rev-vdW-DF2": -1.6, "r²SCAN+rVV10": -2.02, "optB88-vdW": -1.62, "RPBE": -0.77, "range": "1.25 eV, 83% of their mean size (0.42 eV without RPBE)", "signs": "agree"}, "mean_of_all_copies_eV": {"rev-vdW-DF2": -1.57, "r²SCAN+rVV10": -1.95, "optB88-vdW": -1.57, "RPBE": -0.86}, "in_rev-vdW-DF2": {"copies_by_their_bonds": {"P to 2 Mo": 4}, "bonds_to_the_slab_Å": {"P–Mo": "2.33 to 3.04"}, "to_the_nearest_other_copy_Å": "2.83", "mean_bader_charge_e": -0.39, "work_function_eV": 5.43, "largest_move_of_a_slab_atom_Å": 0.06, "the_last_copy's_wavenumbers_cm-1": "33 49 96 160 173 187 330 341 469 652 758 804", "structure_Å": "F 5.05 3.73 2.54; P 3.45 3.51 2.24; F 3.37 2.09 2.96; F 2.96 4.36 3.48; F 8.86 0.79 3.49; P 8.37 1.63 2.24; F 8.44 3.06 2.96; F 6.77 1.42 2.54; F 6.62 8.20 2.96; P 6.55 6.78 2.24; F 7.04 5.93 3.49; F 4.95 6.56 2.54; F 3.23 8.87 2.54; P 1.63 8.65 2.24; F 1.14 9.50 3.48; F 1.56 7.23 2.96"}}, {"copies": 5, "per_nm²": 4.5, "each_further_copy_eV": {"rev-vdW-DF2": -1.52, "r²SCAN+rVV10": -1.89, "optB88-vdW": -1.56, "RPBE": -0.69, "range": "1.20 eV, 85% of their mean size (0.37 eV without RPBE)", "signs": "agree"}, "mean_of_all_copies_eV": {"rev-vdW-DF2": -1.56, "r²SCAN+rVV10": -1.94, "optB88-vdW": -1.57, "RPBE": -0.82}, "in_rev-vdW-DF2": {"copies_by_their_bonds": {"F to 1 Mo; P to 3 Mo": 2, "P to 1 Mo": 2, "F to 1 Mo; P to 2 Mo": 1}, "bonds_to_the_slab_Å": {"F–Mo": "2.43 to 2.56", "P–Mo": "2.32 to 3.13"}, "to_the_nearest_other_copy_Å": "2.86 to 2.92", "mean_bader_charge_e": -0.37, "work_function_eV": 5.62, "largest_move_of_a_slab_atom_Å": 0.09, "the_last_copy_is_bonded": "F to 1 Mo; P to 3 Mo", "the_last_copy's_wavenumbers_cm-1": "39 64 94 157 173 188 328 343 469 651 761 806", "structure_Å": "F 8.32 4.46 3.52; P 9.06 4.54 2.12; F 10.45 3.87 2.65; F 9.62 6.09 2.41; F 6.15 2.44 3.32; P 6.78 1.33 2.38; F 6.38 0.08 3.28; F 8.28 1.46 2.94; F 1.01 8.12 2.93; P 1.93 6.95 2.34; F 3.28 7.44 3.02; F 1.56 5.87 3.43; F 6.91 7.31 3.02; P 7.06 8.70 2.25; F 8.67 8.85 2.53; F 6.62 9.61 3.46; F 1.25 1.45 2.52; P 2.85 1.67 2.24; F 3.32 0.83 3.49; F 2.91 3.10 2.94"}}, {"copies": 6, "per_nm²": 5.3, "each_further_copy_eV": {"rev-vdW-DF2": -0.92, "r²SCAN+rVV10": -1.39, "optB88-vdW": -0.98, "RPBE": 0.36, "range": "1.75 eV, 192% of their mean size (0.47 eV without RPBE)", "signs": "differ, but only by RPBE's"}, "mean_of_all_copies_eV": {"rev-vdW-DF2": -1.45, "r²SCAN+rVV10": -1.85, "optB88-vdW": -1.47, "RPBE": -0.63}, "in_rev-vdW-DF2": {"copies_by_their_bonds": {"P to 1 Mo": 3, "F to 1 Mo; P to 2 Mo": 2, "F to 1 Mo (×2); P to 3 Mo": 1}, "bonds_to_the_slab_Å": {"F–Mo": "2.43 to 2.56", "P–Mo": "2.32 to 3.06"}, "to_the_nearest_other_copy_Å": "2.49 to 2.61", "mean_bader_charge_e": -0.32, "work_function_eV": 5.68, "largest_move_of_a_slab_atom_Å": 0.09, "the_last_copy_is_bonded": "F to 1 Mo; P to 2 Mo", "the_last_copy's_wavenumbers_cm-1": "82 105 116 170 175 206 340 355 477 667 794 804", "structure_Å": "F 7.37 1.93 3.31; P 6.13 1.54 2.41; F 5.64 0.34 3.31; F 5.12 2.63 3.01; F 3.58 6.11 2.98; P 2.14 6.52 2.41; F 2.01 7.87 3.22; F 1.28 5.65 3.41; F -2.55 9.27 3.46; P -1.38 9.19 2.40; F -0.55 10.42 2.99; F -0.58 8.05 3.16; F 8.28 4.19 2.42; P 7.48 5.63 2.26; F 6.24 5.18 3.13; F 8.27 6.33 3.42; F 2.38 3.28 2.51; P 1.05 2.38 2.13; F -0.01 3.62 2.42; F 0.89 1.79 3.58; F 9.55 -2.21 3.40; P 9.30 -1.12 2.28; F 7.67 -1.17 2.47; F 9.51 0.15 3.20"}}, {"copies": 7, "per_nm²": 6.2, "each_further_copy_eV": {"rev-vdW-DF2": 0.04, "r²SCAN+rVV10": -0.63, "optB88-vdW": 0.02, "RPBE": 1.84, "range": "2.47 eV, 391% of their mean size (0.67 eV without RPBE)", "signs": "differ"}, "mean_of_all_copies_eV": {"rev-vdW-DF2": -1.24, "r²SCAN+rVV10": -1.67, "optB88-vdW": -1.26, "RPBE": -0.27}, "in_rev-vdW-DF2": {"copies_by_their_bonds": {"P to 1 Mo": 3, "F to 1 Mo; P to 2 Mo": 2, "F to 1 Mo (×2); P to 3 Mo": 1, "F to 1 Mo; P to 3 Mo": 1}, "bonds_to_the_slab_Å": {"F–Mo": "2.32 to 2.42", "P–Mo": "2.29 to 3.10"}, "to_the_nearest_other_copy_Å": "2.36 to 2.58", "mean_bader_charge_e": -0.33, "work_function_eV": 5.7, "largest_move_of_a_slab_atom_Å": 0.11, "the_last_copy_is_bonded": "F to 1 Mo; P to 2 Mo", "the_last_copy's_wavenumbers_cm-1": "109 127 163 176 202 213 355 366 481 618 789 811", "structure_Å": "F -3.06 11.01 3.56; P -3.08 10.54 2.05; F -2.15 9.18 2.37; F -4.45 9.63 2.26; F 7.84 3.33 2.29; P 7.17 1.82 2.19; F 6.35 2.00 3.54; F 8.43 1.14 2.91; F 5.24 4.12 2.33; P 3.61 3.84 2.28; F 3.29 4.88 3.42; F 3.69 2.61 3.24; F 7.10 7.60 3.46; P 7.62 6.47 2.49; F 9.15 6.55 2.92; F 7.20 5.31 3.46; F 0.70 5.54 3.01; P 0.20 4.14 2.46; F 1.16 3.24 3.35; F -1.02 3.99 3.45; F -0.23 10.56 3.03; P 0.70 9.41 2.47; F 1.93 9.81 3.38; F 0.15 8.27 3.40; F 4.79 6.72 2.40; P 3.81 8.04 2.23; F 2.59 7.32 2.95; F 4.38 8.74 3.52"}}, {"copies": 8, "per_nm²": 7.1, "each_further_copy_eV": {"rev-vdW-DF2": 2.33, "r²SCAN+rVV10": 1.76, "optB88-vdW": 2.3, "RPBE": 4.42, "range": "2.66 eV, 98% of their mean size (0.57 eV without RPBE)", "signs": "agree"}, "mean_of_all_copies_eV": {"rev-vdW-DF2": -0.79, "r²SCAN+rVV10": -1.24, "optB88-vdW": -0.81, "RPBE": 0.31}, "in_rev-vdW-DF2": {"copies_by_their_bonds": {"P to 1 Mo": 3, "F to 1 Mo; P to 2 Mo": 3, "F to 1 Mo; P to 1 Mo": 1, "F to 1 Mo (×2); P to 3 Mo": 1}, "bonds_to_the_slab_Å": {"F–Mo": "2.18 to 2.36", "P–Mo": "2.33 to 3.09"}, "to_the_nearest_other_copy_Å": "2.29 to 2.42", "mean_bader_charge_e": -0.32, "work_function_eV": 5.63, "largest_move_of_a_slab_atom_Å": 0.19, "the_last_copy_is_bonded": "P to 1 Mo", "the_last_copy's_wavenumbers_cm-1": "109 154 176 187 206 244 372 438 482 721 794 803", "structure_Å": "F 6.49 8.42 2.66; P 6.94 6.88 2.38; F 8.06 6.87 3.49; F 5.89 6.21 3.33; F -1.67 8.63 2.24; P -0.04 8.97 2.30; F 0.27 7.98 3.49; F -0.35 10.14 3.33; F 6.86 3.85 3.38; P 7.64 3.00 2.30; F 8.52 2.32 3.42; F 6.64 1.66 2.31; F 0.77 0.19 3.41; P 0.39 1.19 2.26; F -1.17 0.69 2.21; F 0.16 2.37 3.30; F 1.96 6.58 2.30; P 3.37 5.75 2.07; F 3.59 5.52 3.62; F 2.47 4.31 2.07; F 2.22 9.58 3.32; P 3.58 9.19 2.60; F 3.84 7.91 3.49; F 4.45 10.10 3.53; F 0.63 4.90 3.51; P -0.41 4.71 2.34; F -1.59 4.54 3.40; F -0.76 6.31 2.20; F 2.71 2.38 3.45; P 3.98 2.05 2.56; F 4.82 1.58 3.81; F 4.69 3.49 2.56"}}], "denser_layers": "With 9 copies PET-MAD's relaxations left no such layer: a copy rose out of contact with the slab (29 starts); two copies came within bonding distance (27 starts); a copy broke up (8 starts). DFT didn't try that count. Beyond 7 in the cell further copies are unbound against PF3(g) in every method, so those rows are forced packings. A real layer may saturate well before that.", "lower_structures": ["In rev-vdW-DF2, with 8 in the cell, a start in which a copy rose out of contact with the slab ended 0.84 eV a cell lower, so that layer is at best metastable."], "whether_the_methods_agree_on_further_copies": {"margin_eV": 0.05, "on_each_member's_sign": {"agree": 6, "disagree": 2}, "on_each_pair's_order": {"agree": 19, "disagree": 4, "too_close_to_tell": 5}}, "run_times": ["a search for a fragment's layers with the learned potential PET-MAD (100 atoms): 1,724 s on 16 vCPUs (AMD EPYC).", "anneals by molecular dynamics, and relaxations with a learned potential, and not DFT, 8 runs (68 to 96 atoms): 95 to 136 s each on one shared H100.", "relaxations with a learned potential, and not DFT, 8 runs (68 to 96 atoms): 1 to 2 s each on one shared H100.", "rev-vdW-DF2 relaxation of a slab in our DFT code, 35 runs (64 to 96 atoms): 29 to 328 s each on 16 vCPUs (AMD EPYC).", "rev-vdW-DF2 single point on a slab in our DFT code, with a search for lower electronic states, 10 runs (64 to 96 atoms): 19 to 337 s each on 16 vCPUs (AMD EPYC).", "r²SCAN+rVV10 single point on a slab in our DFT code, with a search for lower electronic states, 9 runs (64 to 96 atoms): 118 to 172 s each on 16 vCPUs (AMD EPYC).", "optB88-vdW single point on a slab in our DFT code, with a search for lower electronic states, 9 runs (64 to 96 atoms): 37 to 62 s each on 16 vCPUs (AMD EPYC).", "RPBE single point on a slab in our DFT code, with a search for lower electronic states, 9 runs (64 to 96 atoms): 32 to 52 s each on 16 vCPUs (AMD EPYC).", "rev-vdW-DF2 force constants of an adsorbate by finite differences in our DFT code, 8 runs (68 to 96 atoms): 258 to 329 s each on 16 vCPUs (AMD EPYC)."]}